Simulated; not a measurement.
{"formula": "Tl2Np2PuS6", "space_group": "C2/m", "property": "altermagnetism and spin splitting", "method": {"name": "r²SCAN+rVV10", "program": "dft", "known_error": "Its classing of a given order agreed with a second analysis for all 137 antiferromagnets in our tests, so it is as sure as the calculated order and structure."}, "notes": ["The values leave out spin–orbit coupling.", "The remaining notes are on the crystal's structure and ground state.", "A partly filled 5f shell has several states in r²SCAN, and a calculation can end in one that is up to 0.1 eV per atom above the lowest, with another gap and another ranking of the magnetic orders.", "The moments on neptunium and plutonium are the spins alone, without the orbital moment, which opposes the spin and is usually as large or larger. The real moments on neptunium and plutonium, and their order, may be quite different, or they may vanish. With five 5f electrons plutonium's real moment is about 1 μB at most, and with six it is zero, so a larger spin here doesn't mean a larger real moment.", "r²SCAN+rVV10 can give a metal moments that are too large, or that the real one lacks, and can choose the wrong order."], "caution": "The crystal's structure or ground state is in some doubt; see the notes after the results.", "structure": {"cell": {"a": 7.035, "b": 12.184, "c": 7.742, "beta": 107.62}, "sites": [["Tl", "4g", 0, 0.1677, 0], ["Np", "4h", 0, 0.3341, 0.5], ["Pu", "2c", 0, 0, 0.5], ["S", "4i", 0.2628, 0, 0.3017], ["S", "8j", 0.2309, 0.1665, 0.6973]], "relaxed_in": "r²SCAN+rVV10", "starting_structure": "a calculated one from the Alexandria database"}, "values": {"is_altermagnet": false, "largest_spin_moment_within_a_sphere_μB": 4.51}, "ground_state": {"method": "r²SCAN+rVV10", "program": "dft", "energy_above_hull_meV_per_atom": 59, "magnetic_order": "antiferromagnetic"}, "notes_on_the_results": {"notes": ["In the calculated order, spins are parallel out to 7.03 Å, and opposed in all of the Np–Pu pairs at 7.74 Å and in all of the Pu–Pu pairs at 7.74 Å. The real crystal's pattern can be another.", "It isn't an altermagnet, since a translation takes one spin's atoms to the other's, which makes the two spins' bands the same at every k-point. None of the orders that were searched is one.", "The remaining notes are on the crystal's structure and ground state.", "In its magnetic order, a distortion shifts atoms by up to 0.01 Å, which is averaged out in the structure that is given.", "r²SCAN puts the filled 5f levels of neptunium and plutonium too high and the empty ones too low, which can close a gap.", "Spin–orbit coupling takes the ground state's density of states at the Fermi level from 0.24 to 0.49 per eV per atom."]}}